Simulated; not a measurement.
{"formula": "GdSb2O4Cl", "space_group": "P4/mmm", "property": "relaxed structure and formation energy", "method": {"name": "r²SCAN", "program": "our DFT code", "known_error": "On oxides and halides in our tests, it missed measured formation enthalpies by 0.07 eV per atom and volumes by 1% on average. Its competing phases and elements may have used any of our builds. Put on one zero, their energies agreed within 0.13 meV per atom in nine of ten, but about one magnetic run in fifty ended in another state."}, "notes": ["A learned potential took the relaxation's first steps, and DFT finished it. No distortion of lower symmetry was looked for, except any that an order of spins or orbitals brings, so the crystal may be unstable against one.", "The values with spin–orbit coupling rest on a further run, with no atom moved and the spins started along c. All the others leave it out. In our tests on six compounds, our DFT code and VASP differed by 0.01 eV per atom on average in the coupling's effect on the formation energy.", "The hull is built from a list of measured and predicted phases of these elements, in the same method. Most of those were relaxed by a learned potential and then loosely by DFT, which in a few left the potential's cell as it was.", "Its gap is called direct or indirect in the zone of the magnetic cell, which is twice as large as the crystal's primitive cell and folds its bands.", "The gap in r²SCAN is typically 20 to 30% too narrow, by our tests.", "r²SCAN can choose the wrong magnetic order, or give one to a crystal that really has none."], "structure": {"cell": {"a": 3.795, "c": 8.842}, "sites": [["Gd", "1a", 0, 0, 0], ["Sb", "2h", 0.5, 0.5, 0.2798], ["O", "4i", 0, 0.5, 0.163], ["Cl", "1b", 0, 0, 0.5]], "relaxed_in": "r²SCAN", "before_relaxation": {"source": "a calculated one from the Alexandria database", "space_group": "P4/mmm", "cell": {"a": 3.827, "c": 8.909}, "sites": [["Gd", "1a", 0, 0, 0], ["Sb", "2h", 0.5, 0.5, 0.2803], ["O", "4i", 0, 0.5, 0.1626], ["Cl", "1b", 0, 0, 0.5]]}}, "values": {"formation_energy_eV_per_atom": -2.154, "energy_above_hull_meV_per_atom": 44, "cohesive_energy_eV_per_atom": 4.88, "band_gap_eV": 1.17, "gap_is_direct": false, "least_direct_gap_eV": 1.91, "density_g_per_cm3": 6.52, "volume_Å3_per_atom": 15.92, "magnetic_order": "antiferromagnetic", "kind_of_order_is_decided_in_this_method": true, "net_moment_μB_per_formula_unit": 0.0, "formation_energy_with_spin_orbit_eV_per_atom": -2.143, "band_gap_with_spin_orbit_eV": 1.14, "dimensions_of_bonding": 3, "is_polar": false, "nearest_neighbours_Å": {"Sb–O": 2.16, "Gd–O": 2.38, "Sb–Cl": 3.32}, "neighbours": {"Gd": "8 O at 2.38 Å [GdO₈ cube]", "Sb": "4 O at 2.16 Å and 4 Cl at 3.32 Å", "O": "2 Sb at 2.16 Å (123° apart) and 2 Gd at 2.38 Å", "Cl": "8 Sb at 3.32 Å"}, "shortest_distances_of_other_pairs_Å": {"Gd–Sb": 3.65, "Gd–Gd": 3.79, "Sb–Sb": 3.79}, "lowest_mixture_of_other_formulas": [{"formula": "Gd3Sb5O12", "space_group": "I-43m", "share_of_atoms": 0.455, "formation_energy_eV_per_atom": -2.365, "structure_is_from": "the Materials Project"}, {"formula": "Sb4O5Cl2", "space_group": "P2_1/c", "share_of_atoms": 0.375, "formation_energy_eV_per_atom": -1.357, "structure_is_from": "the Materials Project"}, {"formula": "GdOCl", "space_group": "P4/nmm", "share_of_atoms": 0.171, "formation_energy_eV_per_atom": -3.379, "structure_is_from": "the Materials Project"}], "energy_above_that_mixture_meV_per_atom": 6}, "notes_on_the_results": {"notes": ["Through its 8 O, Gd shares edges with 4 Gd and 8 Sb. Through its 4 O and 4 Cl, Sb shares faces with 5 Sb, edges with 4 Gd and 4 Sb, and corners with 8 Sb.", "The formation energy is relative to ferromagnetic hcp Gd, rhombohedral Sb, O₂ molecules and Cl₂ molecules.", "The crystal lies 44 meV per atom above another structure of this formula, one built by analogy with a form of YSb₂O₄Cl, in space group P42_12. That structure has a formation energy of −2.198 eV per atom and 17.1 Å³ per atom, and is listed with 32 atoms in its primitive cell. On its own mesh of k-points, that structure's gap is 3.1 eV in r²SCAN (a full calculation may find another magnetic order, and a gap that differs by about 1 eV)."]}, "run_times": {"relaxation_and_ground_state": ["The learned potential PET-OMat, first guess at the structure, which DFT may not use (8 atoms): 10 s on 4 vCPUs (Intel Xeon).", "Our DFT code, r²SCAN single point, 7 runs (spin-polarised): from 12 s (8 atoms, 72 k-points) to 21 s (16 atoms, 32 k-points, light settings) on 4 vCPUs (Intel Xeon), summing to 1.8 min.", "Our DFT code, r²SCAN relaxation (8 atoms, 72 k-points, spin-polarised, 6 steps): 25 s on 4 vCPUs (Intel Xeon).", "Our DFT code, r²SCAN relaxation, 2 runs (spin-polarised, 2 steps): 8 s (8 atoms, 294 k-points) and 12 s (16 atoms, 147 k-points) on 16 vCPUs (Intel Xeon).", "Our DFT code, r²SCAN single point with band energies, 3 runs (16 atoms, 147 k-points, spin-polarised): from 5 s (bands at 17 k-points) to 19 s (bands at 50 k-points) on 16 vCPUs, summing to 42 s.", "Our DFT code, r²SCAN single point with band energies (16 atoms, 32 k-points, bands at 9 k-points, spin-polarised): 29 s on 4 vCPUs (Intel Xeon).", "Our DFT code, r²SCAN+SOC single point with band energies (16 atoms, 32 k-points, bands at 9 k-points): 24 s on 16 vCPUs (Intel Xeon).", "Together these used 34 vCPU-minutes."]}}